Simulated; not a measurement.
{"formula": "CsK2Au3", "space_group": "P4/mmm", "property": "Bader charges", "method": {"name": "r²SCAN, with Bader's analysis of the density", "program": "our DFT code", "known_error": "In our tests on over 100 crystals, our DFT code's and VASP's mean charges of an element differed by 0.01 e in the median, and by about 0.3 e at most, in perchlorates, where our DFT code's match a calculation with all the electrons."}, "notes": ["A Bader charge is not an oxidation state: in a salt it's usually smaller, and in an alloy it also counts how the atoms share the space.", "Our own script averages the atoms' charges, and gives any maximum of the density on a bond between two like atoms of a non-metal or metalloid to those atoms.", "The values leave out spin–orbit coupling.", "The remaining notes are on the crystal's structure and ground state.", "In an intermetallic compound, boride, carbide or silicide of a transition metal, the gap in r²SCAN can be too wide as well as too narrow."], "structure": {"cell": {"a": 4.054, "c": 11.984}, "sites": [["Cs", "1a", 0, 0, 0], ["K", "2g", 0, 0, 0.3428], ["Au", "1d", 0.5, 0.5, 0.5], ["Au", "2h", 0.5, 0.5, 0.1941]], "relaxed_in": "r²SCAN", "starting_structure": "a calculated one from the Alexandria database"}, "values": {"mean_charges_e": {"Cs": 0.75, "K": 0.79, "Au": -0.77}, "mean_basin_volumes_Å3": {"Cs": 35.0, "K": 20.5, "Au": 40.3}}, "ground_state": {"method": "r²SCAN", "program": "our DFT code", "energy_above_hull_meV_per_atom": 29, "magnetic_order": "none"}, "run_times": {"this_property": ["Our DFT code, r²SCAN single point with Bader charges (6 atoms, 196 k-points): 20 s on 4 vCPUs (Intel Xeon)."]}}